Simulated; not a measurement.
{"defect": "Ga in place of As (an antisite)", "place": "9.4 Å into the GaAs from interface 2, the lower As-terminated (001) face of GaAs under Al₂O₃", "stack": "Al₂O₃ on As-terminated GaAs(001)", "series": ["Ga on the As site of GaAs in a stack of Al₂O₃ on As-terminated GaAs(001), by its depth at interface 2, the lower As-terminated (001) face of GaAs under Al₂O₃"], "model": "The clean cell has 242 atoms and is 11.3 × 11.3 Å in the plane. It repeats 19 Å of GaAs and 12 Å of amorphous Al₂O₃, with no vacuum. The cell is a periodic stack of 19 Å of GaAs(001), at its own r²SCAN lattice in the plane, and 12 Å of amorphous Al₂O₃, of about 3.1 g/cm³. The channel's two faces have 12 As–Al and 4 As–H bonds, and 4 As–As between their own atoms. The film has just enough oxygen to close every shell. The learned potentials NEP89 and PET-MAD melted the film and cooled it over about 110 ps, with restraints that kept the faces' chosen bonds, the layers and a small dipole, and kept it from crystallising. It was chosen from several such quenches for a clean gap and a weak field in the channel, in r²SCAN. r²SCAN made and undid 24 defects in it, to let it settle, and relaxed its atoms and its period. A real interface has many local structures, and this is only one model. Its faces' As was allowed to bond to the film's metal but not to O, which sets a large dipole. Eight As atoms there are threefold. In HSE06 the film's bands, and probably its defects' levels with them, lie 1.0 eV lower against the channel than on a cation-terminated (001) face, and the barrier for electrons is 0.4 eV in place of 1.4. Measured barriers are nearer the latter.", "method": "Plane-wave PAW DFT in our DFT code, with waves that fade out about a cutoff of 510 eV and end at 561, the one k-point (¼, ¼, ¼) and 0.01 eV of Gaussian smearing. The meta-GGA r²SCAN and the screened hybrid HSE06 each relaxed all the atoms, at a fixed lattice. The learned potential PET-MAD, which knows no charge, relaxed 46 starts near this site and proposed 10 forms. Rough neutral single points, and then the relaxed states' orbitals, suggested which charges could be stable with the Fermi level between about -0.2 and 1.5 eV on HSE06's scale below. No charge past ±4 was tried, nor past ±2 in a cell that differs from the clean one only by an O atom or an added H. r²SCAN relaxed the likeliest forms, and some that were built by rule, with the charge +4, +3, +2, +1, 0, −1 or −2. In each charge that it held, it also relaxed any new form among the lowest two that another learned potential found from those forms and 32 or more distortions. That search had two rounds, whose starts and forms are counted together, repeats included. The second had more and other distortions, and handed up to twice as many forms to r²SCAN. HSE06 relaxed the lowest of them and further starts, with the charge +2, +1, 0, −1 or −2. Each charge's lowest state was then solved again, in every functional, with a free spin and a search for lower electronic states. A charge counts only if it stays at the defect. Its periodic images are removed by this study's own solution of Komsa and Pasquarello's model, with a Gaussian charge and a fitted dipole between layers of calculated permittivity, lined up at the far atoms. As a check, HSE06 relaxed each state again in a cell of twice the area, without that search. A layer's band edges are calculated apart, in the same functional on a k-mesh, and lined up by the potential at its inner atoms. They are the bulk material's, and lack a thin layer's confinement, though a monolayer's are those of the lone sheet. A crystal's have r²SCAN's shift from spin–orbit coupling, which nothing else has, and a glass's lie in the tails of its bands. No energy has vibrations or temperature.", "known_errors": "Against 10 measured levels of dangling bonds at Si and SiC under SiO₂, HSE06 was 0.58 eV off on average (28% of the gap). That failed our check, as it did no better between like cases than predicting no change. On Si its +1/0 levels were on average 0.31 eV too low (28%), and its 0/−1 levels 0.13 eV too high (12%). On SiC those of a C adatom over a second-layer C, which may not be the measured centre, were 2.01 eV too high (62%). Against 46 measured levels of main-group defects in bulk crystals, placed in the middle of such stacks' channels, HSE06 gave a value for 43, and was 0.13 eV off on average (7% of the gap). That missed our marks, but beat predicting no change between like cases. Against 24 measured levels of transition metals placed likewise, HSE06 was 0.18 eV off on average (13% of the gap). That passed our check. Against 9 measured levels in insulators, which are less surely assigned, HSE06 gave a value for 7, and was 0.54 eV off on average (8% of the insulator's calculated gap), mostly too low. That missed our marks, but beat predicting no change between like cases. Against 36 measured valence offsets at insulators, HSE06 was 0.73 eV off on average (36% of their size), mostly too low. That missed our marks, but beat predicting no change between like cases. HSE06's isotropic hyperfine couplings were a median of 22% from 9 measured ones. That missed our marks, but beat predicting no change between like cases. This stack's HSE06 barrier for holes from GaAs into amorphous Al₂O₃, as a mean over its interfaces, is 1.01 eV (36%) over the median of 3 laboratories' measurements, which span 0.7 eV. This stack's HSE06 barrier for electrons from the valence edge of GaAs into amorphous Al₂O₃, as a mean over its interfaces, is 1.87 eV (54%) under the median of 2 laboratories' measurements. A 4×4 k-mesh moved r²SCAN's formation energies of seven defects by up to 0.03 eV (about 1%) in a stack on Si that is 12 Å wide, and a Si vacancy's by 0.18 eV (about 5%) in one of 11 Å. The search for forms had one round unless the method says two, and it can miss a lower one, above all in a glass. After one round, a harder search put some charge over 0.1 eV lower in r²SCAN in 18 of 70 random defects, by 0.55 eV on average (19% of those formation energies) and up to 1.3. After two, a third round did so in 8 of 50 others, by 0.47 eV on average (23% of those formation energies) and up to 1.0. A state with fewer than two unpaired electrons had our DFT code's light search for lower electronic states, and its standard one lowered none of 180 such states. In 139 defects, VASP's r²SCAN levels on the same structures differed by 0.02 eV on average (0.8% of the first layer's HSE06 gap).", "notes": ["A cell of twice the area moves HSE06's energy of charge +2 by +0.28 eV, +1 by +0.24 eV, 0 by +0.23 eV and −1 by +0.16 eV, so the values aren't converged to better than that.", "At a level outside the gap of GaAs, one of the two charges would in time give its carrier to those bands. It stays at the defect here, since this thin cell's gap is wider or its own atoms hold it."], "conventions": "Edges, levels and orbitals count from each functional's own valence edge of GaAs, where that layer comes nearest to the defect. A formation energy has the Fermi level there, and exchanges atoms with α-Ga and grey As. A solid element has its r²SCAN structure, with rVV10 for As, a dense k-mesh, and no spin unless it's Cr, Mn, Fe, Co or Ni. A hybrid's energy for a metal is a doubtful zero, as the program often warned there of an unstable state, and its search lowered Co and Ni by 0.1 to 0.3 eV an atom. Atoms keep their numbers in the clean stack. The near atoms' places count from the defect's centre, with z across the layers. Each is at its periodic image nearest that, so a bond may cross the cell's edge. An IAO charge is an atom's charge in our DFT code's intrinsic atomic orbitals. A distortion includes any shift of whole layers against each other, which so small a cell can exaggerate.", "the_site_in_the_clean_stack_in_HSE06": {"atoms": [{"atom": "As50", "bonds_angstrom": ["Ga 2.455", "Ga 2.457", "Ga 2.457", "Ga 2.459"], "bond_angles_degrees": [108.8, 109.0, 109.0, 109.5, 110.0, 110.3], "iao_charge": -0.08}]}, "band_edges_eV": {"HSE06": {"GaAs": {"valence": 0.0, "conduction": 1.25}, "amorphous Al₂O₃": {"valence": -3.71, "conduction": 1.73}}, "HISS": {"GaAs": {"valence": 0.0, "conduction": 1.62}, "amorphous Al₂O₃": {"valence": -4.3, "conduction": 2.21}}, "TASK": {"GaAs": {"valence": 0.0, "conduction": 1.56}, "amorphous Al₂O₃": {"valence": -3.43, "conduction": 2.68}}, "r²SCAN": {"GaAs": {"valence": 0.0, "conduction": 0.85}, "amorphous Al₂O₃": {"valence": -3.1, "conduction": 1.27}}, "G₀W₀ from HSE06, in the bulk crystal, on HSE06's scale, with no like correction to the defect's levels": {"known_error": "G₀W₀'s edges aren't shown to be better than the hybrids'. It has no vertex terms or vibrations, its gap of Si is 1.41 eV, or 26% over the 1.12 measured at room temperature, and a start from r²SCAN made seven crystals' gaps 6 to 15% narrower.", "GaAs": {"valence": -0.58, "conduction": 0.91}}}, "lowest held charges as the Fermi level rises through the gap of GaAs": {"HSE06": ["0", "−1", "−2"], "HISS": ["+1", "0", "−1", "−2"], "TASK": ["0", "−1", "−2"], "r²SCAN": ["0", "−1", "−2"]}, "charge_transition_levels": [{"charges": "+2/+1", "eV": {"HSE06": -0.24, "HISS": -0.17, "TASK": -0.44}, "against GaAs": {"under the valence edge": ["HSE06", "HISS", "TASK"]}, "in_HSE06": {"both_charges_can_be_the_lowest": true, "from the edges of GaAs, eV": {"over_valence": -0.24, "under_conduction": 1.49}, "from the edges of amorphous Al₂O₃, eV": {"over_valence": 3.47, "under_conduction": 1.97}, "at the fixed atoms of charge +2": {"vertical_level_eV": 0.01, "relaxation_energy_eV": 0.25}, "eV in a cell of twice the area": -0.28}}, {"charges": "+1/0", "eV": {"HSE06": -0.02, "HISS": 0.1, "TASK": -0.14, "r²SCAN": -0.18}, "against GaAs": {"under the valence edge": ["HSE06", "TASK", "r²SCAN"], "in the gap": ["HISS"]}, "in_HSE06": {"both_charges_can_be_the_lowest": true, "mass_weighted_distortion_angstrom_root_u": 2.9, "from the edges of GaAs, eV": {"over_valence": -0.02, "under_conduction": 1.27}, "from the edges of amorphous Al₂O₃, eV": {"over_valence": 3.69, "under_conduction": 1.75}, "at the fixed atoms of charge +1": {"vertical_level_eV": 0.2, "relaxation_energy_eV": 0.22}, "eV in a cell of twice the area": -0.03}}, {"charges": "0/−1", "eV": {"HSE06": 0.41, "HISS": 0.57, "TASK": 0.25, "r²SCAN": 0.17}, "against GaAs": {"in the gap": ["HSE06", "HISS", "TASK", "r²SCAN"]}, "in_HSE06": {"both_charges_can_be_the_lowest": true, "mass_weighted_distortion_angstrom_root_u": 4.0, "note": "The two charges differ in their bonds, so the distortion and any relaxation energy include that rebonding, which may have a barrier.", "from the edges of GaAs, eV": {"over_valence": 0.41, "under_conduction": 0.84}, "from the edges of amorphous Al₂O₃, eV": {"over_valence": 4.12, "under_conduction": 1.32}, "at the fixed atoms of charge 0": {"vertical_level_eV": 0.85, "relaxation_energy_eV": 0.44}, "at the fixed atoms of charge −1": {"vertical_level_eV": 0.2, "relaxation_energy_eV": 0.2}, "eV in a cell of twice the area": 0.34}}, {"charges": "−1/−2", "eV": {"HSE06": 0.73, "HISS": 0.89, "TASK": 0.65, "r²SCAN": 0.52}, "against GaAs": {"in the gap": ["HSE06", "HISS", "TASK", "r²SCAN"]}, "in_HSE06": {"both_charges_can_be_the_lowest": true, "mass_weighted_distortion_angstrom_root_u": 2.4, "from the edges of GaAs, eV": {"over_valence": 0.73, "under_conduction": 0.52}, "from the edges of amorphous Al₂O₃, eV": {"over_valence": 4.44, "under_conduction": 1.0}, "at the fixed atoms of charge −1": {"vertical_level_eV": 0.96, "relaxation_energy_eV": 0.23}, "at the fixed atoms of charge −2": {"vertical_level_eV": 0.53, "relaxation_energy_eV": 0.21}, "eV in a cell of twice the area": 0.62}}], "U = E(q+1) + E(q−1) − 2E(q), in eV, by q": {"+1": {"HSE06": 0.22, "HISS": 0.27, "TASK": 0.3}, "0": {"HSE06": 0.43, "HISS": 0.47, "TASK": 0.38, "r²SCAN": 0.35}, "−1": {"HSE06": 0.32, "HISS": 0.32, "TASK": 0.4, "r²SCAN": 0.35}}, "charge_states": [{"charge": "+2", "formation_energy_eV": {"HSE06": 2.79, "HISS": 2.82}, "in_HSE06": {"net_spin_moment_mu_B": 0, "atoms": [{"atom": "Ga243", "bonds_angstrom": {"Ga42": 2.429, "Ga45": 2.456}, "bond_angles_degrees": [128.1], "iao_charge": 0.1}], "new_bonds_angstrom": {"Ga42–Ga243": 2.43, "Ga45–Ga243": 2.46}, "largest_move_of_a_host_atom_angstrom": {"within 5 Å": 0.37, "beyond": 0.1}, "localised_orbitals": [{"eV": 0.03, "spin": "both", "filling": 0.0, "share_on_the_near_atoms": 0.68, "largest_shares": {"Ga243": 0.23, "Ga61": 0.09, "Ga58": 0.07, "Ga45": 0.05}}, {"eV": 0.43, "spin": "both", "filling": 0.0, "share_on_the_near_atoms": 0.74, "largest_shares": {"Ga243": 0.25, "Ga58": 0.13, "Ga61": 0.1, "As49": 0.06}}], "included_correction_for_periodic_images_eV": 0.12, "near_atoms_angstrom": {"Ga243": [-0.14, 0.09, -0.12], "Ga45": [1.37, 1.7, -1.21], "Ga42": [-1.67, -1.47, -1.18], "Ga61": [1.52, -1.47, 1.8], "Ga58": [-1.75, 1.75, 1.81], "As37": [2.67, 0.18, -2.66], "As36": [-0.17, -2.74, -2.67], "As55": [2.71, -2.71, 0.1], "As33": [-2.98, 0.07, -2.61], "As68": [-0.17, -2.69, 2.99], "As34": [-0.11, 2.99, -2.7], "As53": [2.76, 3.02, 0.22], "As69": [2.76, 0.16, 3.07], "As51": [-3.05, -2.84, 0.21], "As49": [-2.98, 2.94, 0.1], "As65": [-2.97, 0.03, 2.96], "As66": [-0.08, 3.02, 3.01]}}, "change of HSE06's formation energy in a cell of twice the area, eV": 0.28}, {"charge": "+1", "formation_energy_eV": {"HSE06": 2.55, "HISS": 2.65, "r²SCAN": 2.52}, "in_HSE06": {"net_spin_moment_mu_B": 1, "atoms": [{"atom": "Ga243", "bonds_angstrom": {"Ga42": 2.417, "Ga45": 2.436, "Ga61": 2.576}, "bond_angles_degrees": [113.1, 113.4, 121.6], "iao_charge": -0.01}], "new_bonds_angstrom": {"Ga42–Ga243": 2.42, "Ga45–Ga243": 2.44, "Ga61–Ga243": 2.58}, "largest_move_of_a_host_atom_angstrom": {"within 5 Å": 0.36, "beyond": 0.05}, "hirshfeld_spins": {"Ga243": 0.23, "Ga61": 0.17, "Ga45": 0.06, "As68": 0.05}, "hyperfine_couplings_MHz": [{"atom": "Ga61", "isotope": "Ga-69", "isotropic": 171.6, "principal_values": [114.2, 114.6, 286.0]}, {"atom": "Ga243", "isotope": "Ga-69", "isotropic": -98.8, "principal_values": [-184.5, -178.6, 66.6]}, {"atom": "Ga45", "isotope": "Ga-69", "isotropic": 76.8, "principal_values": [56.9, 59.7, 113.9]}, {"atom": "As68", "isotope": "As-75", "isotropic": 23.6, "principal_values": [4.3, 7.3, 59.1]}], "localised_orbitals": [{"eV": 0.18, "spin": "down", "filling": 0.0, "share_on_the_near_atoms": 0.69, "largest_shares": {"Ga243": 0.2, "Ga61": 0.14, "Ga45": 0.06, "As68": 0.04}}, {"eV": 0.62, "spin": "up", "filling": 0.0, "share_on_the_near_atoms": 0.73, "largest_shares": {"Ga243": 0.23, "Ga58": 0.21, "As49": 0.05, "As55": 0.04}}, {"eV": 0.72, "spin": "down", "filling": 0.0, "share_on_the_near_atoms": 0.73, "largest_shares": {"Ga243": 0.23, "Ga58": 0.2, "As49": 0.05, "As55": 0.05}}], "included_correction_for_periodic_images_eV": 0.03, "near_atoms_angstrom": {"Ga243": [0.0, -0.02, -0.04], "Ga45": [1.3, 1.67, -1.22], "Ga42": [-1.63, -1.39, -1.19], "Ga61": [1.37, -1.31, 1.71], "Ga58": [-1.74, 1.73, 1.82], "As37": [2.67, 0.18, -2.66], "As55": [2.69, -2.7, 0.14], "As36": [-0.18, -2.74, -2.67], "As33": [-3.0, 0.07, -2.63], "As68": [-0.13, -2.71, 3.01], "As34": [-0.11, 3.01, -2.72], "As53": [2.74, 2.99, 0.2], "As51": [-3.02, -2.82, 0.19], "As69": [2.77, 0.12, 3.09], "As49": [-2.97, 2.93, 0.1], "As65": [-2.96, 0.01, 2.97], "As66": [-0.07, 3.0, 3.02]}}, "change of HSE06's formation energy in a cell of twice the area, eV": 0.24}, {"charge": "0", "formation_energy_eV": {"HSE06": 2.53, "HISS": 2.75, "r²SCAN": 2.34}, "in_HSE06": {"net_spin_moment_mu_B": 0, "atoms": [{"atom": "Ga243", "bonds_angstrom": {"Ga45": 2.393, "Ga42": 2.394, "Ga61": 2.431}, "bond_angles_degrees": [115.4, 116.3, 116.8], "iao_charge": -0.13}], "new_bonds_angstrom": {"Ga42–Ga243": 2.39, "Ga45–Ga243": 2.39, "Ga61–Ga243": 2.43}, "largest_move_of_a_host_atom_angstrom": {"within 5 Å": 0.31, "beyond": 0.07}, "localised_orbitals": [{"eV": 0.86, "spin": "both", "filling": 0.0, "share_on_the_near_atoms": 0.72, "largest_shares": {"Ga58": 0.21, "Ga243": 0.21, "As49": 0.06, "As55": 0.05}}], "included_correction_for_periodic_images_eV": -0.01, "near_atoms_angstrom": {"Ga243": [0.0, 0.0, 0.0], "Ga45": [1.21, 1.63, -1.26], "Ga42": [-1.6, -1.31, -1.21], "Ga61": [1.23, -1.2, 1.72], "Ga58": [-1.7, 1.68, 1.82], "As55": [2.66, -2.67, 0.2], "As37": [2.68, 0.19, -2.67], "As36": [-0.18, -2.74, -2.67], "As53": [2.7, 2.95, 0.17], "As33": [-3.02, 0.07, -2.66], "As51": [-2.98, -2.79, 0.16], "As68": [-0.11, -2.74, 3.04], "As34": [-0.12, 3.04, -2.76], "As49": [-2.94, 2.9, 0.11], "As69": [2.78, 0.09, 3.12], "As65": [-2.97, -0.01, 2.99], "As66": [-0.06, 2.99, 3.03]}}, "change of HSE06's formation energy in a cell of twice the area, eV": 0.23}, {"charge": "−1", "formation_energy_eV": {"HSE06": 2.93, "HISS": 3.32, "r²SCAN": 2.51}, "in_HSE06": {"net_spin_moment_mu_B": 1, "atoms": [{"atom": "Ga243", "bonds_angstrom": {"Ga45": 2.385, "Ga42": 2.389, "Ga61": 2.468, "Ga58": 2.495}, "bond_angles_degrees": [101.9, 109.7, 110.0, 110.2, 112.1, 112.4], "iao_charge": -0.28}], "new_bonds_angstrom": {"Ga42–Ga243": 2.39, "Ga45–Ga243": 2.39, "Ga58–Ga243": 2.5, "Ga61–Ga243": 2.47}, "largest_move_of_a_host_atom_angstrom": {"within 5 Å": 0.1, "beyond": 0.06}, "hirshfeld_spins": {"Ga243": 0.22, "Ga58": 0.15, "Ga61": 0.12, "As49": 0.09}, "hyperfine_couplings_MHz": [{"atom": "Ga58", "isotope": "Ga-69", "isotropic": 400.9, "principal_values": [349.0, 352.5, 501.3]}, {"atom": "Ga61", "isotope": "Ga-69", "isotropic": 351.4, "principal_values": [309.3, 313.2, 431.6]}, {"atom": "As55", "isotope": "As-75", "isotropic": 65.6, "principal_values": [31.6, 33.5, 131.9]}, {"atom": "As49", "isotope": "As-75", "isotropic": 62.7, "principal_values": [28.7, 30.9, 128.6]}], "localised_orbitals": [{"eV": 0.09, "spin": "down", "filling": 1.0, "share_on_the_near_atoms": 0.64, "largest_shares": {"Ga243": 0.16, "Ga61": 0.07, "Ga45": 0.06, "Ga58": 0.06}}, {"eV": 0.22, "spin": "up", "filling": 1.0, "share_on_the_near_atoms": 0.64, "largest_shares": {"Ga243": 0.15, "Ga58": 0.1, "Ga61": 0.09, "As55": 0.07}}, {"eV": 0.94, "spin": "down", "filling": 0.0, "share_on_the_near_atoms": 0.73, "largest_shares": {"Ga243": 0.19, "Ga58": 0.14, "Ga61": 0.12, "As49": 0.07}}], "included_correction_for_periodic_images_eV": 0.03, "near_atoms_angstrom": {"Ga243": [-0.11, 0.11, 0.1], "Ga42": [-1.52, -1.31, -1.19], "Ga45": [1.23, 1.55, -1.26], "Ga61": [1.25, -1.23, 1.66], "Ga58": [-1.5, 1.47, 1.67], "As55": [2.68, -2.69, 0.18], "As37": [2.71, 0.18, -2.69], "As36": [-0.16, -2.76, -2.68], "As53": [2.69, 2.93, 0.17], "As33": [-2.99, 0.06, -2.64], "As51": [-2.97, -2.78, 0.16], "As34": [-0.11, 3.01, -2.74], "As68": [-0.12, -2.72, 3.03], "As49": [-2.94, 2.89, 0.17], "As69": [2.75, 0.1, 3.1], "As65": [-2.98, 0.05, 3.01], "As66": [-0.12, 2.99, 3.04]}}, "change of HSE06's formation energy in a cell of twice the area, eV": 0.16}, {"charge": "−2", "formation_energy_eV": {"HSE06": 3.67, "HISS": 4.21, "r²SCAN": 3.03}, "in_HSE06": {"net_spin_moment_mu_B": 0, "atoms": [{"atom": "Ga243", "bonds_angstrom": {"Ga61": 2.374, "Ga58": 2.376, "Ga45": 2.377, "Ga42": 2.384}, "bond_angles_degrees": [108.3, 108.7, 109.1, 109.8, 110.3, 110.5], "iao_charge": -0.39}], "new_bonds_angstrom": {"Ga42–Ga243": 2.38, "Ga45–Ga243": 2.38, "Ga58–Ga243": 2.38, "Ga61–Ga243": 2.37}, "largest_move_of_a_host_atom_angstrom": {"within 5 Å": 0.09, "beyond": 0.1}, "localised_orbitals": [{"eV": 0.19, "spin": "both", "filling": 1.0, "share_on_the_near_atoms": 0.68, "largest_shares": {"Ga243": 0.18, "Ga42": 0.14, "Ga45": 0.12, "As53": 0.05}}, {"eV": 0.33, "spin": "both", "filling": 1.0, "share_on_the_near_atoms": 0.66, "largest_shares": {"Ga243": 0.17, "Ga45": 0.07, "Ga61": 0.06, "Ga58": 0.06}}, {"eV": 0.57, "spin": "both", "filling": 1.0, "share_on_the_near_atoms": 0.69, "largest_shares": {"Ga243": 0.17, "Ga58": 0.11, "Ga61": 0.11, "As55": 0.07}}], "included_correction_for_periodic_images_eV": 0.14, "near_atoms_angstrom": {"Ga243": [-0.1, 0.12, 0.19], "Ga42": [-1.49, -1.28, -1.16], "Ga45": [1.21, 1.51, -1.23], "Ga61": [1.29, -1.25, 1.54], "Ga58": [-1.51, 1.47, 1.55], "As37": [2.72, 0.17, -2.68], "As36": [-0.16, -2.76, -2.67], "As55": [2.73, -2.76, 0.19], "As53": [2.68, 2.92, 0.18], "As33": [-2.99, 0.06, -2.62], "As34": [-0.11, 3.0, -2.72], "As68": [-0.09, -2.71, 3.01], "As51": [-2.96, -2.77, 0.17], "As69": [2.74, 0.06, 3.08], "As49": [-2.99, 2.93, 0.19], "As65": [-2.98, 0.08, 3.0], "As66": [-0.16, 2.97, 3.03]}}, "change of HSE06's formation energy in a cell of twice the area, eV": 0.05}], "to_add_to_HSE06's_formation_energies_eV": {"with Ga from GaAs that is in equilibrium with the element As": 0.93, "with As from GaAs that is in equilibrium with the element Ga": -0.93}, "charges_tried_and_not_held": {"r²SCAN": {"+4": "a hole lay in the stack's own filled states, wholly or in part", "+3": "the charge or a change of bonds went elsewhere in the stack", "+2": "the charge or a change of bonds went elsewhere in the stack"}}, "agreement_of_the_functionals": {"formation_energies_of_one_sign": "5 of 5"}, "run_times": ["r²SCAN relaxation in our DFT code (242 atoms): 146 s on 16 vCPUs (AMD EPYC).", "search of the defect's forms with the learned potential PET-MAD, 2 runs (242 atoms): 169 to 182 s each on 16 vCPUs (AMD EPYC).", "r²SCAN single point with a search for lower states in our DFT code (242 atoms): 100 s on 32 vCPUs (AMD EPYC).", "r²SCAN rough single points on the proposed forms in our DFT code, 4 runs (242 atoms): 47 to 243 s each on 16 vCPUs (AMD EPYC, AMD EPYC 9755, Intel Xeon 6975P-C).", "r²SCAN relaxation in our DFT code, 30 runs (242 atoms): 13 to 38 s each on one H100.", "relaxations with a learned potential, and not DFT, 8 runs (242 atoms): 5 to 13 s each on one shared H100.", "r²SCAN single point with a search for lower states in our DFT code, 4 runs (242 atoms): 14 to 20 s each on one H100.", "HSE06 relaxation in our DFT code, 2 runs (242 to 484 atoms): 32 to 51 s each on one H200.", "HSE06 single point with a search for lower states in our DFT code (242 atoms): 48 s on one H200.", "HSE06 relaxation in our DFT code, 10 runs (242 to 484 atoms): 20 to 157 s each on one H100.", "HSE06 single point with a search for lower states in our DFT code, 11 runs (242 atoms): 46 to 192 s each on one H100.", "HISS single point with a search for lower states in our DFT code, 5 runs (242 atoms): 61 to 72 s each on one H100.", "HISS single point with a search for lower states in our DFT code (242 atoms): 74 s on one H200.", "TASK single point with a search for lower states in our DFT code, 5 runs (242 atoms): 14 to 20 s each on one H100.", "TASK single point with a search for lower states in our DFT code (242 atoms): 99 s on 32 vCPUs (AMD EPYC)."]}